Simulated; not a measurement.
{"formula": "Rb6I3Br2Cl", "space_group": "C2/m", "property": "orbital make-up of the electronic states", "method": {"name": "r²SCAN+rVV10, with Löwdin's projections of the states", "program": "our DFT code", "known_error": "In our tests on 61 crystals, our DFT code and VASP agreed within 0.05 eV on a centre and 1 point on a share nine times in ten, but another choice of orbitals often changes a share by 10 to 60% of itself, and typically moves a centre by 0.1 eV, or by 0.3 for an early metal's d and 0.7 for a metal's p."}, "notes": ["Our DFT code projects the states on free atoms' orbitals, made orthogonal by Löwdin's method, and our own script averages over energy, so counts and shares are approximate.", "A shell's centre is the mean energy of the middle 80% of its filled states, over all its element's atoms, and its marks are the means around their 10% and 90% points. Its count includes its share of the bonds, so a formally empty shell has one too.", "Energies are from the valence-band top, and states are counted down to −17 eV. A shell may have gaps between its marks, so its centre is a mean and needn't be a level. Weight in a distant band can pull a mark far out, and the centre too.", "The shares of the highest filled and the lowest empty state are means over any states that are degenerate with them. Those within 0.3 eV can differ, since a flatter band nearby can outweigh that state.", "These states are calculated without spin–orbit coupling, which would split Br 4p, I 5p and Rb 4p.", "The remaining notes are on the crystal's structure and ground state.", "The gap of a halide in r²SCAN+rVV10 is typically 25 to 35% too narrow, by our tests.", "With spin–orbit coupling a gap in r²SCAN+rVV10 is usually too narrow, so it needn't be nearer the real one than the gap without."], "caution": "Some of these results are doubtful; see the notes after them.", "structure": {"cell": {"a": 21.654, "b": 4.958, "c": 9.944, "beta": 103.46}, "sites": [["Rb", "4i", 0.1588, 0, 0.591], ["Rb", "4i", 0.1709, 0, 0.0735], ["Rb", "4i", 0.4973, 0, 0.2686], ["I", "2a", 0, 0, 0], ["I", "4i", 0.3316, 0, 0.6653], ["Br", "4i", 0.3345, 0, 0.1681], ["Cl", "2c", 0, 0, 0.5]], "relaxed_in": "r²SCAN+rVV10", "starting_structure": "a calculated one from the Alexandria database"}, "values": {"filled_shells": {"Rb 4p": {"electrons_per_atom": 6.0, "centre_eV": -9.38, "lower_mark_eV": -9.5, "upper_mark_eV": -9.2}, "I 5p": {"electrons_per_atom": 5.7, "centre_eV": -0.43, "lower_mark_eV": -0.8, "upper_mark_eV": -0.1}, "Br 4p": {"electrons_per_atom": 5.8, "centre_eV": -1.09, "lower_mark_eV": -1.3, "upper_mark_eV": -0.8}, "Cl 3p": {"electrons_per_atom": 5.8, "centre_eV": -1.43, "lower_mark_eV": -1.5, "upper_mark_eV": -1.2}}, "shares_within_0.3_eV_of_the_valence_band_top_percent": {"I 5p": 97, "Br 4p": 1, "the rest": 2}, "shares_within_0.3_eV_of_the_conduction_band_bottom_percent": {"I 5p": 1, "Br 4p": 1, "the rest": 98}, "shares_of_the_highest_filled_state_percent": {"I 5p": 96, "Br 4p": 2, "Cl 3p": 1, "the rest": 1}, "shares_of_the_lowest_empty_state_percent": {"the rest": 100}}, "ground_state": {"method": "r²SCAN+rVV10", "program": "our DFT code", "energy_above_hull_meV_per_atom": 11, "magnetic_order": "none"}, "notes_on_the_results": {"notes": ["The highest energy at which Rb 4p holds most of the states is −9.17 eV, and the next band begins 7.55 eV above that.", "The rest of the states lies in shells that aren't named, such as most elements' outer s, or in no orbital, as between the atoms. At the conduction-band bottom it is so large that the named shells are a poor description. Most metals' empty p shells aren't projected on, so their neighbours' counts and shares take in part of that weight."]}, "run_times": {"this_property": ["Our DFT code, r²SCAN+rVV10 single point with density of states (12 atoms, 75 k-points, 864-point k-mesh for the density of states): 1.9 min on 16 vCPUs (Intel Xeon)."]}}